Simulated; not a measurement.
{"formula": "Na3HoSi2O7", "space_group": "P6_3/m", "property": "band gap", "method": {"name": "HSE06, without phonons or spin–orbit coupling", "program": "our DFT code", "known_error": "In our tests on crystals other than halides to which it gave 4 to 6 eV, HSE06 missed 14 measured band gaps by 0.4 eV on average, nearly always too narrow, and 28 edges of absorption by as much, either way."}, "notes": ["Real 4f levels can lie within the gap, and absorb light below it.", "The remaining notes are on the crystal's structure and ground state.", "Ho is calculated as trivalent, with its 4f electrons held in the core, so their moment and levels are left out. Its PAW file is pslibrary's, regenerated with an added f projector that was set by agreement with VASP."], "values": {"band_gap_eV": 5.72, "gap_type": "indirect", "valence_top_at": "M", "conduction_bottom_at": "Γ", "least_direct_gap_eV": 5.75, "least_direct_gap_at": "Γ"}, "structure": {"cell": {"a": 9.393, "c": 13.703}, "sites": [["Na", "2b", 0, 0, 0], ["Na", "2c", "1/3", "2/3", 0.25], ["Na", "2d", "2/3", "1/3", 0.25], ["Na", "12i", 0.0144, 0.3311, 0.0878], ["Ho", "2a", 0, 0, 0.25], ["Ho", "4f", "1/3", "2/3", 0.0195], ["Si", "12i", 0.0183, 0.3457, 0.6406], ["O", "6h", 0.4174, 0.3153, 0.25], ["O", "12i", 0.0498, 0.8505, 0.1394], ["O", "12i", 0.1246, 0.6096, 0.1215], ["O", "12i", 0.1702, 0.44, 0.5645]], "relaxed_in": "r²SCAN", "starting_structure": "a measured one from the Crystallography Open Database"}, "ground_state": {"method": "r²SCAN", "program": "our DFT code", "energy_above_hull_meV_per_atom": 11, "band_gap_eV": 4.62, "magnetic_order_without_4f_moments": "none"}, "run_times": {"this_property": ["Our DFT code, HSE06 single point with band energies (78 atoms, 2×2×2 k-mesh, bands at 2 k-points): 5.2 min on 32 vCPUs (AMD EPYC)."]}}